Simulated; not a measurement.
{"material": "amorphous SiO₂/largely crystalline HfO₂ with an oxide layer of 75% Li and 25% Pb", "family": "dipole layers between amorphous silica and largely crystalline hafnia", "design": {"dopant": "Li", "codopant": "Pb", "share": 25}, "added_cations_1e14_per_cm2": {"Li": 5.44, "Pb": 1.81}, "method": "Learned potentials made this structure. NEP89 quenched the two films, and PET-MAD relaxed them, and then, with every mass set to 25 u, melted the middle of the stack at 5000 K, held it at 3200 K for 4.5 ps, cooled it to 1400 K in 9 ps and then to 100 K, and relaxed it. r²SCAN in our DFT code at 500 eV (PAW, Γ point, dipole correction) then relaxed it for up to 12 steps, towards 0.12 eV/Å. Atoms tagged 0 stayed where the potentials put them, and those tagged 2 moved as one body. The undoped stacks' and crystalline oxides' values were calculated beforehand in our DFT code, with the same PAW files. A threshold shift is the vacuum step of a blank, which is the same stack with a layer of HfO₂, less this stack's.", "check_against_measurements": {"summary": "This method missed its check against measured shifts twice. At first, against the stack with no layer, only three of La, Al, Y, Mg and Sc had the right sign, where four were asked. The blank was brought in after that, and Ti, Ta, Sr and three lanthanides were tried, the last with Y standing in for them in the melt. Differences between layers were then 0.32 V off (root mean square), where 0.25 was allowed and predicting no change gives 0.44. Against the blank, ten of the 11 shifts were too negative, and two of the three measured as positive weren't reproduced. The most negative shift was about twice the largest reported for it, and for the four new elements with negative measured shifts, differences were no better than predicting none. So the check supports a large change's direction, and not its size. Most measured doses are unknown, and two values are inferred from abstracts. The other elements, and the gap, thickness and energy, are unchecked.", "properties": {"threshold shift": {"bar": "missed, with differences between layers 0.32 V off, where 0.25 was allowed and predicting no change gives 0.44, and two of three measured positive shifts not reproduced", "least_change_taken_as_resolved": "0.75 V"}}}, "limits": "There is no silicon channel, gate metal or fixed charge, and the layer was put at the interface by hand. The potentials have no explicit long-range electrostatics. PET-MAD's energies favour large dipoles more than r²SCAN's do, so it probably exaggerates differences between layers. The slab's free faces can set its gap. The melt's height is fixed by an assumed volume for each oxide, which the added thickness mostly repeats.", "zero_of_the_shifts": "The blank only adds HfO₂ to HfO₂, which should shift nothing, yet its vacuum step lies 0.26 ± 0.05 V from that of the stack with no layer, for an unknown cause. So the zero of these shifts is unsure by about that much, and those from the blank were mostly more negative than the measured ones.", "cells": 126, "threshold_shift_V": {"mean": -0.996, "standard_error": 0.079}, "added_thickness_angstrom": {"mean": 1.485, "standard_error": 0.024}, "slab_gap_r2SCAN_plus_HSE06_opening_eV": {"mean": 4.59, "standard_error": 0.077}, "energy_per_cation_from_crystalline_oxide_eV": {"mean": -0.582, "standard_error": 0.028}, "single_cells_shifts_V": [-1.01, 0.08, -0.71, -1.13, -0.75, -0.41, -1.57, -0.07, -2.32, -1.96, -1.23, -0.74, -0.95, -0.29, 0.32, -2.48, -1.67, -0.01, -0.2, -1.58, -0.98, 0.86, 0.22, 1.7, -1.17, -0.22, -1.97, -1.21, -0.62, -0.89, -2.75, -2.57, -1.84, -1.93, -1.04, -0.45, -2.35, -1.48, -0.57, -0.47, -1.68, -2.11, -0.92, -1.36, -0.18, -1.47, -1.08, -1.56, -2.02, -0.05, -1.45, -0.5, -1.63, -0.23, -1.12, -1.04, 0.13, -1.02, -0.13, -0.07, -0.27, -1.35, -1.83, 0.18, -1.66, -0.76, -1.26, -2.5, -0.51, 0.5, 1.52, -1.71, -0.54, -0.88, -0.6, -1.2, -1.74, -2.07, -2.0, -0.07, -1.39, -2.24, -1.22, -3.0, -1.43, 0.53, -1.11, -1.01, 0.42, -1.38, -0.05, 0.21, -0.61, -0.24, -0.92, -2.75, -0.85, -1.74, -2.22, -2.01, -1.13, -0.26, -1.01, -1.0, -1.12, -2.01, -1.03, -1.16, -1.85, -1.32, -0.45, -0.34, -0.38, -2.49, -0.84, -0.35, -2.31, -0.76, -0.45, -1.34, -0.33, -1.0, 0.26, -1.36, 0.18, -1.99], "report": "Means over 126 cells, each ± its standard error. Learned potentials melted, quenched and relaxed them, and r²SCAN relaxed their middles further.\nLeft out: 2 because an atom of the melt reached an outer face.\nThreshold shift from the blank: −1.00 ± 0.08 V. Single cells scatter by 0.88 V, with quartiles of −1.61, −1.01 and −0.36 V.\nThat is a dipole of −0.36 ± 0.03 D for each added cation, counted positive where the hafnia's side is positive.\nFrom the stack with no layer, the shift would be −0.73 ± 0.08 V. The check against measurements didn't settle which zero is better.\nFormal ionic charges on the same atoms, with no electronic screening, would give −2.13 ± 0.38 V from the blank.\nIn 4 of the cells, HSE06 at fixed atoms moves the shift by −0.01 ± 0.02 V. That isn't included.\nNo measured shift was compared for Li.\nNo measured shift was compared for Pb.\nLi: effective coordination number 3.0, with Li–O bonds of 1.95 Å. Of its oxygens, 57% also bind Si and 61% Hf. Its depths have a standard deviation of 2.7 Å.\nPb: effective coordination number 3.5, with Pb–O bonds of 2.36 Å. Of its oxygens, 52% also bind Si and 63% Hf. Its depths have a standard deviation of 1.7 Å.\nAgainst the stack with no layer, Si–O–Si bridges change by −1.8 ± 0.2 a cell, and oxygens on just one Si by +3.7 ± 0.4. Against the blank, whose HfO₂ itself opens about two bridges, they change by +0.3 ± 0.2 and −0.4 ± 0.4.\nThickness added to the stack with no layer: +1.48 ± 0.02 Å. The melt was held 1.46 Å taller, by an assumed 20.1 Å³ for each added cation with its oxygen, so this thickness mostly repeats an input.\nGap of the whole slab: 4.59 ± 0.08 eV, against 5.09 in the blank. It is r²SCAN's mean of 3.73 eV, plus the 0.86 eV that HSE06 adds in 4 of the cells.\nIn r²SCAN the highest filled state lies 89% on O, 6% on Pb, with 38% in the two unmelted outer layers. In r²SCAN the lowest empty state lies 46% on O, 23% on Hf, 21% on Pb, 7% on Si, with 42% in the two unmelted outer layers. A state's shares are as our DFT code divides it among the atoms, and another division would give other shares.\nEnergy to take in a cation from Li₂O (space group 225, relaxed in r²SCAN in VASP) and PbO (space group 129, relaxed in r²SCAN in VASP): −0.58 ± 0.03 eV. It includes what the fast quench leaves in the glass.\nr²SCAN's root mean square force on the melted atoms was 0.23 eV/Å before it relaxed them. The largest force left in a cell has a median of 0.10 eV/Å, and is at most 1.73.", "run_times": ["melt and quench of 2 cells with the learned potential PET-MAD, 64 runs (157 atoms): 3,296 to 5,521 s each on 4 vCPUs (AMD EPYC, Intel Xeon).", "r²SCAN relaxation in our DFT code, 126 runs (157 atoms): 100 to 691 s each on 16 vCPUs (AMD EPYC, Intel Xeon).", "HSE06 single point in our DFT code, 4 runs (157 atoms): 333 to 671 s each on 16 vCPUs (AMD EPYC, Intel Xeon)."]}